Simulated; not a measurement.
{"formula": "Ca2ZrVO6", "space_group": "C2/m", "property": "altermagnetism and spin splitting", "method": {"name": "r²SCAN+U (U = 1 eV on V)", "program": "dft", "known_error": "Its classing of a given order agreed with a second analysis for all 137 antiferromagnets in our tests, so it is as sure as the calculated order and structure."}, "notes": ["In the calculated order, spins are opposed in half of the V–V pairs at 5.49 Å and in half at 5.52 Å. The real crystal's pattern can be another.", "The remaining notes are on the crystal's structure and ground state.", "r²SCAN+U can choose the wrong magnetic order, or give one to a crystal that really has none.", "A U can give moments to a compound with one d electron that really has none, as it does the metal SrVO₃, and VO₂, whose ions really pair."], "structure": {"cell": {"a": 9.452, "b": 5.589, "c": 5.56, "beta": 125.61}, "sites": [["Ca", "4i", 0.2485, 0, 0.7282], ["Zr", "2a", 0, 0, 0], ["V", "2d", 0, 0.5, 0.5], ["O", "4i", 0.2656, 0, 0.1681], ["O", "8j", 0.0545, 0.2556, 0.3117]], "relaxed_in": "r²SCAN+U (U = 1 eV on V)", "starting_structure": "a calculated one from the Alexandria database"}, "values": {"is_altermagnet": false, "largest_spin_moment_within_a_sphere_μB": 0.78}, "ground_state": {"method": "r²SCAN+U", "program": "dft", "energy_above_hull_meV_per_atom": 40, "magnetic_order": "antiferromagnetic"}, "notes_on_the_results": {"notes": ["It isn't an altermagnet, since a translation takes one spin's atoms to the other's, which makes the two spins' bands the same at every k-point. None of the orders that were searched is one."]}}